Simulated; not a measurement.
{"formula": "La2Y2CBi2", "space_group": "I4/mmm", "property": "electric field gradients and quadrupole couplings", "method": {"name": "r²SCAN+rVV10", "program": "dft", "known_error": "In our tests on 74 crystals, none a known magnet or with a U, 83 quadrupole couplings lay typically 10% from the measured ones, but small ones can be far off, and in four salts with nearly degenerate d orbitals Fe's Mössbauer splittings were mostly 1.6 to 3 times too large."}, "notes": ["The gradients are for atoms at rest. Vzz is the tensor's principal value of largest size. A coupling is the size of eQVzz/h, for the isotope's tabulated quadrupole moment Q (Stone, IAEA, INDC(NDS)-0833, 2021, and for Bi arXiv:2503.19488). The gradients are calculated with harder PAW data than usual, which can change the gradients at elements other than Bi by about a tenth.", "Spin–orbit coupling is left out, which can move the gradients at and beside Bi. In our tests it moved some heavy elements' by next to nothing, and Bi's in Bi₂Se₃ by over half.", "The gradients are those of the magnetic state, whose order, uneven filling of the orbitals or slight distortion can give a site a gradient or an asymmetry that the structure's symmetry forbids. Where it makes a site's atoms differ, the largest is given. An NQR line leaves out the hyperfine field of that order, which would split it."], "caution": "Some of these results are doubtful; see the notes after them.", "values": {"sites": {"La": {"Vzz_1e21_V_per_m2": -12.8, "asymmetry": 0.0, "isotope": "139La", "quadrupole_coupling_size_MHz": 63.9, "highest_NQR_line_MHz": 13.7}, "Y": {"Vzz_1e21_V_per_m2": -23.8, "asymmetry": 0.08}, "C": {"Vzz_1e21_V_per_m2": 0.71, "asymmetry": 0.0}, "Bi": {"Vzz_1e21_V_per_m2": -2.82, "asymmetry": 0.0, "Vzz_axis": "along c (towards a neighbouring La)", "isotope": "209Bi", "quadrupole_coupling_size_MHz": 28.8, "highest_NQR_line_MHz": 4.79}}}, "structure": {"cell": {"a": 4.866, "c": 16.763}, "sites": [["La", "4e", 0, 0, 0.1609], ["Y", "4c", 0, 0.5, 0], ["C", "2a", 0, 0, 0], ["Bi", "4e", 0, 0, 0.3645]], "relaxed_in": "r²SCAN+rVV10", "starting_structure": "a calculated one from the Alexandria database"}, "ground_state": {"method": "r²SCAN+rVV10", "program": "dft", "energy_above_hull_meV_per_atom": 0, "magnetic_order": "ferromagnetic", "kind_of_order_is_decided_in_this_method": false}, "notes_on_the_results": {"notes": ["By Löwdin's projections, Bi's p orbital along the axis of Vzz holds 1.31 electrons, and the two across it 1.28 each on average. These counts move charge from anions to cations, so they compare only between sites with like neighbours, and to about 0.03 electron. In our tests an imbalance of under 0.2 electron followed the gradient poorly.", "At La, Y and C, a coarser mesh of k-points may change the gradient by up to a quarter, or by 0.04 × 10²¹ V/m² where it is small.", "The remaining notes are on the crystal's structure and ground state.", "The magnetic order is undecided, since the lowest states are too close to rank with confidence. DFT often gives a metal weak moments that the real one lacks, so this one's may not be real."]}, "run_times": {"this_property": ["r²SCAN+rVV10 single point with electric field gradients, 2 runs (7 atoms, spin-polarised, 800 eV cutoff): 1.8 min (1,125 k-points) and 3.2 min (2,304 k-points) on 16 vCPUs (AMD EPYC).", "r²SCAN+rVV10 single point (7 atoms, 400 k-points, spin-polarised): 54 s on 4 vCPUs (AMD EPYC).", "Together these used 85 vCPU-minutes."]}}